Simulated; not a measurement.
{"formula": "Mg3SeS2", "space_group": "Immm", "property": "band gap", "method": {"name": "HSE06, without phonons or spin–orbit coupling, but for the values that name the coupling", "program": "dft", "known_error": "In our tests on 150 semiconductors to which it gave 1 to 4 eV, HSE06 missed the measured gap by 0.3 eV on average, and was up to about 1 eV too narrow in ionic ones."}, "notes": ["Coordinates of k are in the reciprocal axes of the conventional cell."], "structure": {"cell": {"a": 3.74, "b": 5.301, "c": 11.234}, "sites": [["Mg", "2a", 0, 0, 0], ["Mg", "4i", 0, 0, 0.3255], ["Se", "2d", 0.5, 0, 0.5], ["S", "4j", 0.5, 0, 0.1666]], "relaxed_in": "r²SCAN", "starting_structure": "a calculated one from the Alexandria database"}, "values": {"band_gap_eV": 3.22, "gap_type": "direct", "valence_top_at": "zone-boundary point k = (0, 0, 1)", "conduction_bottom_at": "zone-boundary point k = (0, 0, 1)", "least_direct_gap_eV": 3.22, "band_gap_with_spin_orbit_eV": 3.18}, "ground_state": {"method": "r²SCAN", "program": "dft", "energy_above_hull_meV_per_atom": 15, "band_gap_eV": 2.97, "magnetic_order": "none"}, "notes_on_the_results": {"notes": ["The conduction bands are as low at the zone-boundary point k = (0.5, 0, 0.5), to within 0.01 eV.", "The gap with spin–orbit coupling is HSE06's, less the 0.04 eV that the coupling takes from the gap in r²SCAN on this structure.", "In r²SCAN the coupling makes the gap indirect."]}, "run_times": {"this_property": ["HSE06 single point with band energies (6 atoms, 72 k-points, bands at 1 k-point): 14 s on 16 vCPUs (AMD EPYC).", "r²SCAN+SOC single point with band energies (6 atoms, 72 k-points, with a search for the band edges): 34 s on 16 vCPUs (AMD EPYC).", "Together these used 13 vCPU-minutes.", "Of these, the runs added for a study of the band edges with spin–orbit coupling used 9.1 vCPU-minutes."]}}